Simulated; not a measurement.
{"formula": "NaCmF4", "space_group": "P3", "property": "refractive index and optical absorption", "method": {"name": "r²SCAN by independent particles, moved to HSE06's gap, without excitons, local fields, phonons or spin–orbit coupling", "program": "dft", "known_error": "We have no test on magnets, and in our tests on 54 other crystals with direct gaps over 1.2 eV, it missed the refractive index measured below the gap by 3% on average."}, "notes": ["In a magnet one shift for all transitions is crude, and those within an ion's own shell, which colour many such crystals, are missing. If p, d or f levels of Cm form a band edge, spin–orbit coupling mixes them, which can brighten a weak or forbidden transition, though not one that parity forbids. r²SCAN misplaces the f levels of Cm, so the transitions from or to them are unreliable.", "Spin–orbit coupling, which is left out, narrows the band gap by an estimated 0.98 eV, and may move the onsets by as much.", "The onsets share the error of HSE06's gap. We have no test on such magnets, and in our tests on four magnetic dioxides of actinides HSE06 missed the measured gap by 0.3 eV on average.", "The remaining notes are on the crystal's structure and ground state.", "Nearly all the compounds of Cm from which the hull is built are copies of like elements' compounds, so a missing competing phase is likelier than usual.", "The gap of a halide in r²SCAN is typically 25 to 35% too narrow, by our tests.", "With spin–orbit coupling a gap in r²SCAN is usually too narrow, so it needn't be nearer the real one than the gap without.", "r²SCAN can choose the wrong magnetic order, or give one to a crystal that really has none."], "caution": "The crystal's structure or ground state is in some doubt; see the notes after the results.", "values": {"refractive_index_at_long_wavelengths": 1.54, "electronic_permittivity": 2.38, "refractive_index_at_589_nm": 1.55, "refractive_index_at_589_nm_by_polarisation": {"across c": 1.55, "along c": 1.56}, "birefringence_at_long_wavelengths": 0.01, "birefringence_at_589_nm": 0.011, "abbe_number": 99, "onset_of_direct_absorption_at_1_per_μm_eV": 7.51, "onset_above_band_gap_eV": 0.13, "onset_of_direct_absorption_at_10_per_μm_eV": 9.76, "direct_absorption_at_589_nm_per_μm": 0, "efficiency_of_an_ideal_solar_cell_0.5_μm_thick_by_direct_absorption_percent": 0.0}, "structure": {"cell": {"a": 6.07, "c": 7.401}, "sites": [["Na", "1a", 0, 0, 0], ["Na", "1a", 0, 0, 0.4962], ["Na", "1b", "1/3", "2/3", 0.1088], ["Cm", "1b", "1/3", "2/3", 0.6065], ["Cm", "1c", "2/3", "1/3", 0.3417], ["Cm", "1c", "2/3", "1/3", 0.856], ["F", "3d", 0.0748, 0.3753, 0.8388], ["F", "3d", 0.0763, 0.3793, 0.3696], ["F", "3d", 0.3951, 0.3079, 0.6002], ["F", "3d", 0.3947, 0.3045, 0.0997]], "relaxed_in": "r²SCAN", "starting_structure": "a guess, made by putting other elements into another crystal's structure, with its cell estimated from like compounds, by learned potentials and a fit to DFT's volumes"}, "ground_state": {"method": "r²SCAN", "program": "dft", "energy_above_hull_meV_per_atom": 0, "magnetic_order": "ferrimagnetic", "kind_of_order_is_decided_in_this_method": false}, "notes_on_the_results": {"notes": ["Every transition is moved up by 2.53 eV, which makes the least direct gap 7.46 eV, as in HSE06. The band gap in HSE06 is 7.39 eV, and without phonons nothing is absorbed between the two.", "The transition across r²SCAN's least direct gap, at A, is weak: its Kane energy 2|p|²/m is 0.02 eV, as a mean over polarisations (0.03 across c and 0.00 along c). That is summed over the 3 transitions within about 0.03 eV of the lowest. The first transition at that point whose mean Kane energy is 1 eV or more lies 2.56 eV higher.", "The polarisations' onsets lie close together: their spread, from where one reaches 1 per μm to where all do, is 0.03 eV.", "Up to 14 eV, the mean ε₂, smoothed by 0.1 eV, has peaks of 0.23 at 7.8 eV and 2.3 at 10.4 eV.", "The remaining notes are on the crystal's structure and ground state.", "The magnetic order is undecided, since the lowest states are too close to rank with confidence."]}, "run_times": {"this_property": ["HSE06 single point with band energies (18 atoms, 18 k-points, bands at 3 k-points, spin-polarised): 1.7 min on 16 vCPUs (Intel Xeon).", "r²SCAN single point with independent-particle optics, 2 runs (18 atoms, 144 k-points, spin-polarised): 96 s (1 k-point for the optics, 70 empty bands) and 22 min (88 empty bands, k·p interpolation between the k-points) on 16 vCPUs (Intel Xeon).", "Together these used 6.7 vCPU-hours."]}}